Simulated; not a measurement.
{"material": "amorphous HfAl₂O₅", "defect": "Se in place of O", "method": "These results are calculated by density functional theory, in the hybrid HSE06 unless a key names another functional. The film is modelled by 6 periodic cells, with no surface, which were chosen from 8 for a low energy and a wide gap. First the learned potential PET-MAD-S 1.6 quenched them from the melt at about 70 K/ps, with springs to keep hot anions from pairing. r²SCAN then aged each by keeping whichever of over 100 local disturbances lowered it, and r²SCAN+rVV10 relaxed it to zero stress. Plain r²SCAN then relaxed its atoms once more. Each site is a random O atom of a cell. The film only relaxes about the defect, and isn't melted or annealed with it, so an impurity that was there during growth may be bonded otherwise. Our plane-wave PAW DFT code relaxed each charge at fixed volume and spin, first in r²SCAN (500 eV) from distorted starts and from the neighbouring charges' structures, and then in HSE06 (450 eV) from the best of those, at the k-point (¼, ¼, ¼), with Γ too for the band edges. Spin–orbit coupling and zero-point motion are left out. Charged cells have Kumagai and Oba's correction, and vertical levels that of Gake et al., both in our own code, with the film's dielectric constants from perturbation theory in r²SCAN, at Γ in one to three of its cells.", "known_error": "In our tests, mostly on vacancies, H and main-group guests in oxides and nitrides, a site's thermodynamic level in HSE06 moved by 0.05 eV in VASP at the same structures (root mean square), by 0.2 in a cell four times as large, and by 0.2 with 60% more starts, which moved a mean of six sites by 0.1. Most hardly moved, and a few by 1 eV or more. Those starts moved HSE06's vertical levels by 0.4 eV, and formation energies in both HSE06 and r²SCAN by 0.2, apart from two sites in Si₃N₄. Where we compared them, HSE06's gaps of such cells lay from about 1.5 eV under measured ones (SiO₂ and AlN) to about 1 over (Nb₂O₅), so whether a level near an edge is in a real film's gap isn't settled.", "check_against_measurements": "In HSE06, eleven vertical levels in amorphous oxides were 0.9 eV from measured absorption, photoemission and detrapping energies (root mean square), which misses our bar of 0.6, though an absorption also has the attraction that these leave out. The error in a change was 1.2 eV, against 2.1 for predicting none. HSE06's thermodynamic levels in two silicate glasses failed against redox potentials in melts: under 80% of pairs were in order, and changes were worse than predicting none. A melt compensates each charge and these cells don't, and the errors follow the defect's charge, by about 1 eV for each unit.", "definitions": "A level is the Fermi level at which two relaxed charges are equal in energy, whatever barrier lies between them. A vertical level keeps the atoms of its first charge, and has no attraction between electron and hole. Each method's edges are its own highest filled and lowest empty levels of the same cell with nothing added. They can be tail states, and they and the film's own traps can lie on the miscoordinated atoms that a fast quench leaves. U is the level at which a charge gains an electron less that at which it loses one. It is given only at sites where every carrier is on or beside the defect, so its mean needn't be the difference of the mean levels. A carrier counts as spread if under about half of it lies in a sphere of 15 atoms' volume. So small a cell can't hold a shallow, hydrogen-like state. A state with no unpaired electron is spin-restricted. Each method has its own state of each charge, which is the lowest that it found, except that one with a spread carrier has to be 0.7 eV lower to count, and one with a carrier trapped elsewhere 0.5 eV. Charges that weren't tried can be lower, as the film itself can trap further carriers. A bond is any contact within 0.45 Å of the covalent radii's sum that no third atom bridges at over 80°. Formation energies have the Fermi level at the method's own valence edge, and exchange atoms with trigonal Se and O₂ molecules. They leave out what the glass itself gained, where undoing the defect shows a gain. An atom's spin or share is that in its Voronoi cell.", "charges_tried": ["+2", "+1", "0", "−1"], "site": "6 of 6", "place_angstrom": [9.1, 9.95, 7.92], "bonds_of_the_O_that_was_there_in_r2scan": "Hf at 2.06, Hf at 2.06, Hf at 2.09 Å", "the_host_cells_atoms_by_number_of_bonds_in_r2scan": {"Al": {"4": 12, "5": 16}, "Hf": {"5": 1, "6": 6, "7": 6, "8": 1}, "O": {"2": 1, "3": 59, "4": 10}}, "structure_before_relaxing_made_from_the_r2scan_host": {"lattice_angstrom": [[10.791, 0.1, -0.042], [0.098, 10.955, 0.252], [-0.041, 0.252, 10.757]], "positions_angstrom": {"Al1": [6.26, 1.24, 0.0], "Al2": [2.2, 8.17, 2.0], "Al3": [8.25, 2.68, 8.55], "Al4": [1.73, 4.39, 8.65], "Al5": [5.03, 7.85, 1.93], "Al6": [6.22, 3.87, 6.17], "Al7": [8.32, 8.06, 10.44], "Al8": [5.21, 2.36, 2.54], "Al9": [2.79, 6.66, 9.93], "Al10": [5.79, 10.55, 2.61], "Al11": [7.37, 8.32, 4.0], "Al12": [9.44, 3.88, 0.47], "Al13": [7.8, 1.38, 5.52], "Al14": [8.97, 5.98, 2.09], "Al15": [10.79, 7.15, 8.44], "Al16": [3.87, 10.4, 11.01], "Al17": [1.21, 5.73, 1.28], "Al18": [8.58, 11.52, 2.58], "Al19": [5.78, 8.23, 9.68], "Al20": [8.44, 5.61, 4.8], "Al21": [10.71, 4.69, 6.47], "Al22": [3.26, 4.06, 3.18], "Al23": [4.01, 8.1, 4.74], "Al24": [6.09, 8.08, 6.47], "Al25": [4.8, 5.66, 8.22], "Al26": [1.66, 9.48, 9.8], "Al27": [0.92, 7.46, 5.62], "Al28": [5.47, 5.59, 3.84], "Hf29": [10.23, 8.89, 2.64], "Hf30": [9.37, 9.44, 5.95], "Hf31": [7.17, 10.64, 8.34], "Hf32": [10.33, 0.57, 7.71], "Hf33": [10.05, 2.88, 3.55], "Hf34": [2.32, 0.38, 2.7], "Hf35": [3.43, 1.25, 8.37], "Hf36": [2.83, 5.14, 5.9], "Hf37": [5.97, 4.76, 0.58], "Hf38": [10.67, 1.09, 0.13], "Hf39": [4.91, 0.54, 5.57], "Hf40": [1.71, 1.91, 5.59], "Hf41": [2.41, 3.09, 0.57], "Hf42": [7.77, 5.65, 8.47], "O43": [0.86, 5.72, 5.5], "O44": [2.72, 6.77, 0.94], "O45": [7.21, 1.45, 9.35], "O46": [5.57, 7.2, 4.8], "O47": [9.09, 5.53, 6.43], "O48": [10.81, 8.14, 6.98], "O49": [5.6, 0.9, 3.52], "O50": [2.68, 7.49, 5.71], "O51": [5.9, 4.79, 9.34], "O52": [7.29, 10.73, 6.12], "O53": [8.58, 4.13, 9.64], "O54": [1.34, 9.62, 2.91], "O55": [8.56, 1.6, 7.09], "O56": [5.67, 6.25, 2.12], "O57": [6.11, 2.66, 1.03], "O58": [10.48, 11.08, 5.95], "O59": [9.45, 4.78, 3.56], "O60": [13.15, 9.38, 0.61], "O61": [-0.23, 8.3, 4.61], "O62": [5.24, 0.49, 7.6], "O63": [3.12, 10.33, 9.27], "O64": [6.23, 6.52, 7.42], "O65": [3.43, 2.3, 2.33], "O66": [1.74, 5.21, 10.32], "O67": [4.63, 0.95, 10.21], "O68": [6.18, 8.89, 2.85], "O69": [10.48, 3.11, 5.49], "O70": [4.88, 9.38, 5.66], "O71": [2.99, 0.43, 4.6], "O72": [7.94, 4.74, 1.31], "O73": [0.72, 7.22, 2.28], "O74": [6.04, 8.93, 8.05], "O75": [3.65, 8.19, 3.02], "O76": [0.9, 1.64, 3.52], "O77": [6.84, 4.92, 4.86], "O78": [8.54, 1.55, 3.9], "O79": [2.66, 2.94, 9.29], "O80": [6.27, 2.23, 5.59], "O81": [9.27, 2.2, 1.54], "O82": [0.21, 5.32, 8.19], "O83": [8.55, 9.76, 3.69], "O84": [9.18, 7.19, 9.13], "O85": [7.08, 11.22, 1.61], "O86": [5.12, 3.91, 3.25], "O87": [10.29, 5.37, 1.04], "O88": [3.62, 1.88, 6.47], "O89": [7.38, 3.86, 7.48], "O90": [9.89, 10.69, 1.68], "O91": [5.02, 8.71, 0.38], "O92": [1.57, 3.71, 6.96], "O93": [3.66, 5.63, 4.08], "O94": [1.4, 7.78, 9.37], "O95": [8.26, 6.88, 3.54], "O96": [2.59, 3.49, 4.71], "O97": [0.3, 10.55, 9.79], "O98": [7.71, 8.2, 5.74], "O99": [4.42, 7.06, 9.39], "O100": [9.05, 7.74, 1.29], "O101": [0.27, 3.23, 10.95], "O102": [1.8, 1.01, 0.75], "O103": [1.81, 4.34, 2.19], "O104": [6.94, 6.92, 10.24], "O105": [2.96, 5.63, 8.12], "O106": [7.37, 9.47, 10.03], "O107": [9.83, 1.94, 9.12], "O108": [1.49, 0.99, 7.46], "O109": [4.17, 10.64, 2.01], "O110": [4.07, 4.28, 0.65], "O111": [4.7, 4.6, 6.67], "Se112": [9.1, 9.95, 7.92]}}, "gap_in_hse06_ev": 5.51, "gap_in_r2scan_ev": 4.44, "levels": [{"charges": "+2/+1", "above_valence_edge_in_hse06_ev": 2.22, "below_conduction_edge_in_hse06_ev": 3.29, "above_valence_edge_in_r2scan_ev": 1.3}, {"charges": "+1/0", "above_valence_edge_in_hse06_ev": 1.4, "below_conduction_edge_in_hse06_ev": 4.11, "above_valence_edge_in_r2scan_ev": 0.64}, {"charges": "0/−1", "above_valence_edge_in_hse06_ev": 4.84, "below_conduction_edge_in_hse06_ev": 0.67, "above_valence_edge_in_r2scan_ev": 4.0, "notes_on_hse06": ["Here a carrier lies mainly on the film's atoms beyond the defect's first neighbours at charge −1, in a trap that the film has anyway or that the defect made."]}, {"charges": "+2/0", "above_valence_edge_in_hse06_ev": 1.81, "below_conduction_edge_in_hse06_ev": 3.7, "above_valence_edge_in_r2scan_ev": 0.97}], "vertical_levels": [{"from_charge": "+2", "to_charge": "+1", "above_valence_edge_in_hse06_ev": 4.12, "below_conduction_edge_in_hse06_ev": 1.39}, {"from_charge": "+1", "to_charge": "+2", "above_valence_edge_in_hse06_ev": 0.11, "below_conduction_edge_in_hse06_ev": 5.4}, {"from_charge": "+1", "to_charge": "0", "above_valence_edge_in_hse06_ev": 3.28, "below_conduction_edge_in_hse06_ev": 2.23}, {"from_charge": "0", "to_charge": "+1", "above_valence_edge_in_hse06_ev": 0.04, "below_conduction_edge_in_hse06_ev": 5.47}], "u_by_charge_in_hse06_ev": {"+1": -0.82}, "states_in_hse06": [{"charge": "+2", "unpaired_electrons": 0, "carriers": "on or beside the defect", "lowest_of_the_charges_tried_at_fermi_levels": "below 1.81 eV", "formation_energy_in_r2scan_ev": 3.32, "correction_included_in_hse06_ev": 0.96, "bonds_of_the_added_Se": "O at 1.83, Hf at 2.66, Hf at 2.75, Al at 2.76 Å", "new_bonds_between_anions": ["O106–Se112 at 1.83 Å"], "unpaired_electrons_tried_in_either_method": [0, 2], "starts": {"HSE06": 1, "r²SCAN": 11}, "largest_force_ev_per_angstrom": 0.02, "relaxed_positions_of_atoms_that_moved_over_0.15_angstrom": {"Al7": [8.38, 7.86, 10.53], "Al9": [2.67, 6.7, 10.02], "Al11": [7.22, 8.15, 4.09], "Al13": [8.01, 1.18, 5.53], "Al18": [8.53, 11.79, 2.4], "Al19": [5.59, 8.07, 9.65], "Al22": [3.36, 4.19, 3.0], "Al24": [6.08, 8.17, 6.64], "Hf30": [9.31, 9.24, 5.78], "Hf31": [7.07, 10.85, 8.29], "Hf32": [10.41, 0.81, 7.68], "Hf40": [1.89, 2.01, 5.48], "O55": [8.4, 1.47, 7.26], "O58": [9.95, 11.09, 6.05], "O61": [-0.06, 8.38, 4.6], "O64": [6.1, 6.6, 7.53], "O74": [6.13, 9.01, 8.27], "O80": [6.43, 2.1, 5.58], "O83": [8.54, 9.5, 3.85], "O84": [9.19, 6.87, 9.27], "O96": [2.7, 3.56, 4.58], "O97": [0.54, 10.85, 9.76], "O98": [7.66, 8.09, 5.87], "O99": [4.28, 6.98, 9.44], "O106": [8.17, 9.6, 9.88], "O108": [1.53, 0.97, 7.27], "O110": [4.01, 4.36, 1.01], "Se112": [9.39, 9.43, 8.52]}}, {"charge": "+1", "unpaired_electrons": 1, "carriers": "on or beside the defect", "formation_energy_in_r2scan_ev": 4.62, "correction_included_in_hse06_ev": 0.33, "bonds_of_the_added_Se": "O at 2.29, Hf at 2.57, Hf at 2.66, Hf at 2.71 Å", "atoms_with_most_spin": [{"atom": "O106", "spin": 0.42, "from_the_added_atom_angstrom": 2.3, "bonds": "Al at 1.81, Hf at 2.18, Se at 2.29 Å"}, {"atom": "Se112", "spin": 0.37}], "unpaired_electrons_tried_in_either_method": [1], "starts": {"HSE06": 1, "r²SCAN": 12}, "largest_force_ev_per_angstrom": 0.014, "relaxed_positions_of_atoms_that_moved_over_0.15_angstrom": {"Al11": [7.26, 8.18, 4.08], "Al13": [8.01, 1.14, 5.53], "Al18": [8.53, 11.8, 2.39], "Al19": [5.62, 8.1, 9.65], "Al22": [3.37, 4.2, 2.98], "Al24": [6.07, 8.17, 6.6], "Hf30": [9.35, 9.23, 5.86], "Hf31": [7.05, 10.81, 8.36], "Hf32": [10.38, 0.82, 7.65], "Hf40": [1.89, 2.01, 5.47], "O48": [10.78, 7.93, 6.92], "O52": [7.2, 10.63, 6.24], "O55": [8.38, 1.48, 7.26], "O58": [9.89, 11.14, 5.99], "O61": [-0.05, 8.41, 4.61], "O64": [6.12, 6.58, 7.5], "O74": [6.03, 9.0, 8.19], "O80": [6.43, 2.11, 5.57], "O83": [8.55, 9.52, 3.86], "O84": [9.17, 6.91, 9.24], "O96": [2.72, 3.56, 4.56], "O97": [0.58, 10.9, 9.74], "O98": [7.69, 8.09, 5.86], "O99": [4.3, 6.99, 9.44], "O105": [2.96, 5.62, 7.95], "O106": [7.66, 9.59, 10.06], "O108": [1.51, 0.96, 7.23], "O110": [4.01, 4.39, 1.02], "Se112": [9.38, 9.54, 8.54]}}, {"charge": "0", "unpaired_electrons": 0, "lowest_of_the_charges_tried_at_fermi_levels": "above 1.81 eV and below 4.84 eV", "formation_energy_in_r2scan_ev": 5.25, "bonds_of_the_added_Se": "Hf at 2.52, Hf at 2.64, Hf at 2.68, Al at 2.71 Å", "unpaired_electrons_tried_in_either_method": [0], "starts": {"HSE06": 1, "r²SCAN": 10}, "largest_force_ev_per_angstrom": 0.019, "relaxed_positions_of_atoms_that_moved_over_0.15_angstrom": {"Al11": [7.29, 8.2, 4.06], "Al13": [8.01, 1.13, 5.56], "Al18": [8.54, 11.78, 2.41], "Al22": [3.39, 4.2, 2.98], "Hf30": [9.39, 9.23, 5.9], "Hf31": [7.05, 10.68, 8.42], "Hf32": [10.39, 0.84, 7.63], "Hf40": [1.91, 2.02, 5.48], "O48": [10.8, 7.88, 6.89], "O52": [7.22, 10.61, 6.26], "O55": [8.41, 1.5, 7.25], "O58": [9.9, 11.15, 5.96], "O61": [-0.06, 8.38, 4.6], "O80": [6.44, 2.11, 5.58], "O83": [8.56, 9.54, 3.84], "O84": [9.17, 6.93, 9.21], "O93": [3.77, 5.71, 4.01], "O96": [2.73, 3.57, 4.56], "O97": [0.61, 10.96, 9.74], "O106": [7.18, 9.4, 10.11], "O108": [1.54, 0.96, 7.23], "O110": [4.04, 4.39, 1.03], "Se112": [9.45, 9.59, 8.55]}}, {"charge": "−1", "unpaired_electrons": 1, "carriers": "some trapped elsewhere in the film", "lowest_of_the_charges_tried_at_fermi_levels": "above 4.84 eV", "formation_energy_in_r2scan_ev": 9.26, "correction_included_in_hse06_ev": -0.04, "bonds_of_the_added_Se": "Hf at 2.57, Hf at 2.64, Hf at 2.68, Al at 2.77 Å", "atoms_with_most_spin": [{"atom": "Hf33", "spin": 0.42, "from_the_added_atom_angstrom": 5.6, "bonds": "O at 1.92, O at 2.04, O at 2.05, O at 2.08, O at 2.69 Å"}, {"atom": "Al13", "spin": 0.24, "from_the_added_atom_angstrom": 4.0, "bonds": "O at 1.79, O at 1.83, O at 1.84, O at 1.93, O at 2.08 Å"}], "other_minima": [{"uncorrected_energy_over_this_in_hse06_ev": 0.56, "unpaired_electrons": 1, "carriers": "on or beside the defect"}, {"uncorrected_energy_over_this_in_hse06_ev": 0.63, "unpaired_electrons": 1}], "unpaired_electrons_tried_in_either_method": [1], "starts": {"HSE06": 4, "r²SCAN": 10}, "largest_force_ev_per_angstrom": 0.013, "relaxed_positions_of_atoms_that_moved_over_0.15_angstrom": {"Al1": [6.11, 1.26, 0.02], "Al11": [7.34, 8.09, 4.04], "Al13": [7.92, 1.18, 5.49], "Al14": [8.9, 6.07, 1.99], "Al18": [8.48, 11.73, 2.18], "Al20": [8.51, 5.35, 4.85], "Al22": [3.41, 4.21, 3.0], "Al23": [4.08, 7.96, 4.68], "Al26": [1.64, 9.59, 9.68], "Al27": [0.98, 7.33, 5.54], "Hf30": [9.41, 9.25, 5.83], "Hf32": [10.41, 0.97, 7.5], "Hf33": [9.87, 2.49, 4.08], "Hf40": [1.99, 2.04, 5.54], "O46": [5.74, 7.19, 4.71], "O47": [9.14, 5.37, 6.49], "O48": [10.78, 7.86, 6.85], "O52": [7.18, 10.61, 6.19], "O55": [8.3, 1.41, 7.27], "O58": [9.88, 11.22, 5.83], "O59": [9.48, 4.35, 3.8], "O61": [0.01, 8.39, 4.58], "O69": [10.65, 2.83, 5.97], "O76": [0.91, 1.55, 3.77], "O78": [8.31, 1.26, 3.6], "O80": [6.34, 2.1, 5.56], "O81": [9.11, 2.2, 1.18], "O83": [8.61, 9.38, 3.8], "O84": [9.2, 6.97, 9.19], "O85": [6.95, 11.16, 1.51], "O88": [3.8, 1.92, 6.49], "O92": [1.81, 3.74, 6.95], "O93": [3.81, 5.73, 4.03], "O95": [8.36, 6.66, 3.6], "O96": [2.77, 3.59, 4.58], "O97": [0.65, 11.04, 9.66], "O98": [7.76, 8.08, 5.82], "O102": [1.71, 1.13, 0.9], "O107": [9.86, 2.16, 9.0], "O108": [1.61, 0.91, 7.22], "O110": [4.06, 4.37, 0.99], "Se112": [9.52, 9.66, 8.47]}}]}